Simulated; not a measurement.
{"formula": "MnPuO4(OH)2", "space_group": "Cm", "property": "band gap", "method": {"name": "HSE06, without phonons or spin–orbit coupling", "program": "dft", "known_error": "We have no test on such magnets, and in our tests on four magnetic dioxides of actinides HSE06 missed the measured gap by 0.3 eV on average."}, "notes": ["The least direct gap is taken within one spin.", "HSE06's band edges were sought on its k-mesh, at points where the ground state's bands lie at or near their edges, and where its own levels pointed to a narrower gap. So a place that symmetry doesn't fix is usually taken from those bands, and is only rough.", "HSE06 can hold up moments and open a false gap in a compound that is really a metal, as many with one d electron or a mixed valence are.", "Spin–orbit coupling, which is left out, splits a partly filled f shell, and may change this gap markedly.", "Coordinates of k are in the reciprocal axes of the conventional cell.", "The remaining notes are on the crystal's structure and ground state.", "A partly filled 5f shell has several states in r²SCAN, and a calculation can end in one that is up to 0.1 eV per atom above the lowest, with another gap and another ranking of the magnetic orders.", "r²SCAN puts the filled 5f levels of plutonium too high and the empty ones too low, so the real gap may be much wider than r²SCAN's, as it was by 1.5 to 2 eV in our tests of three dioxides.", "r²SCAN can choose the wrong magnetic order, or give one to a crystal that really has none."], "caution": "The crystal's structure or ground state is in some doubt; see the notes after the results.", "structure": {"cell": {"a": 8.675, "b": 5.652, "c": 5.324, "beta": 123.8}, "sites": [["Mn", "2a", 0, 0, 0], ["Pu", "2a", 0.5012, 0, 0.4742], ["O", "2a", 0.2471, 0, 0.3485], ["O", "2a", 0.757, 0, 0.6222], ["O", "4b", 0.0755, 0.235, 0.8264], ["O", "4b", 0.4279, 0.2665, 0.1495], ["H", "4b", 0.2161, 0.2451, 0.9574]], "relaxed_in": "r²SCAN", "starting_structure": "a calculated one from the Alexandria database"}, "values": {"band_gap_eV": 1.78, "gap_type": "indirect", "valence_top_at": "Γ", "conduction_bottom_at": "near k = (0.5, 0, −0.02)", "least_direct_gap_eV": 1.91, "least_direct_gap_at": "near k = (0.42, 0, 0.03)", "band_gap_with_spin_orbit_eV": null}, "ground_state": {"method": "r²SCAN", "program": "dft", "energy_above_hull_meV_per_atom": 119, "band_gap_eV": 0.59, "band_gap_with_spin_orbit_eV": 0.5, "magnetic_order": "ferromagnetic", "kind_of_order_is_decided_in_this_method": false}, "notes_on_the_results": {"notes": ["Both edges belong to the majority spin.", "HSE06 with spin–orbit coupling isn't set up here for magnets. The change that the coupling makes in r²SCAN would leave a gap of 1.69 eV, but what it does to this partly filled shell there needn't hold in HSE06.", "The remaining notes are on the crystal's structure and ground state.", "The ground state's moments on plutonium are the spins alone, without the orbital moments that spin–orbit coupling brings. The real moments on plutonium, and their order, may be quite different, or they may vanish.", "The magnetic order is undecided, since the lowest states are too close to rank with confidence.", "The gap depends on the order: in r²SCAN and on the same k-points, another state, with opposed spins and no net moment, has a gap that is 0.38 eV wider."]}, "run_times": {"this_property": ["HSE06 single point with band energies, 2 runs (10 atoms, 4×4×4 k-mesh, bands at 5 k-points, spin-polarised): 2.5 to 3.4 min each on 16 vCPUs (Intel Xeon).", "PBEsol+U single point, 2 runs (10 atoms, 3×3×3 k-mesh, spin-polarised): 15 to 17 s each on 4 vCPUs (Intel Xeon).", "PBEsol+U search for the lowest filling of the orbitals (10 atoms, 3×3×3 k-mesh, spin-polarised, light settings): 36 s on 4 vCPUs (Intel Xeon).", "Together these used 98 vCPU-minutes."]}}